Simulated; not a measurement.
{"formula": "ScCu4", "space_group": "I4/m", "property": "optical response and colour of a metal", "method": {"name": "r²SCAN", "program": "dft", "known_error": "In our tests on 21 metals, its reflectance near 633 nm missed the measured one by 4 percentage points in the median, but by 19 to 28 in copper, TiN and AuAl₂, and in an earlier test by 38 in VN."}, "notes": ["The spectrum is that of independent particles, without local fields or spin–orbit coupling. The free electrons' damping isn't calculated, but taken as 0.1 eV. The transitions between bands are smeared by 0.1 eV, and their lifetimes, which would smooth peaks and dips, are left out.", "A reflectance is a flat surface's at normal incidence, and the colour is that of its mirror reflection in daylight. They and ε are means over polarisations. The film is free-standing and has that mean ε, and the sunlight is AM1.5G. The sphere is far smaller than the wavelength, and a value for a range is a mean over photon energy.", "r²SCAN puts the filled d bands of Cu too high, so any transitions from them begin too low, in a true metal by some tenths of an eV.", "The lowest plasmon is taken as the first energy at which ε₁ rises through zero with an ε₂ under 2, or under 5 if that zero is sharp. The strongest peak of energy loss can lie far higher. Over 8 eV ε₁ often grazes zero, so the plasmon can be many eV wide, and another zero could have counted. Its energy hasn't been tested against measurement."], "structure": {"cell": {"a": 5.924, "c": 3.772}, "sites": [["Sc", "2a", 0, 0, 0], ["Cu", "8h", 0.192, 0.4109, 0]], "relaxed_in": "r²SCAN", "starting_structure": "a calculated one from the Alexandria database"}, "values": {"unscreened_plasma_energy_of_free_electrons_eV": 4.74, "least_unscreened_plasma_energy_over_polarisations_eV": 4.56, "polarisation_of_plasmon_and_onset": "along c", "lowest_plasmon_eV": 12.88, "interband_onset_eV": null, "reflectance_percent": {"450 nm": 52, "550 nm": 59, "633 nm": 62, "650 nm": 63}, "permittivity_at_633_nm": {"ε1": -4.9, "ε2": 26}, "interband_ε2": {"0.5 eV": 13, "0.75 eV": 11, "1 eV": 14, "1.25 eV": 26, "1.5 eV": 37, "2 eV": 25, "3 eV": 12, "5 eV": 8.5}, "plasmonic_quality_−ε1/ε2_at_633_nm": 0.19, "colour_CIELAB": {"L*": 81, "a*": 1, "b*": 7, "C*": 7}, "sunlight_absorbed_by_an_opaque_piece_percent": 42, "daylight_through_a_10_nm_film_percent": 21, "width_of_hyperbolic_range_eV": 0.0, "absorption_of_a_small_sphere_in_water_um2_per_um3": {"400 to 700 nm": 16, "700 to 1350 nm": 3.7}, "mean_interband_ε2_from_800_to_2500_nm": 20}, "ground_state": {"method": "r²SCAN", "program": "dft", "energy_above_hull_meV_per_atom": 32, "magnetic_order": "none"}, "notes_on_the_results": {"notes": ["The free electrons' plasma energy is 4.74 eV (4.6 across c and 5.1 along c). The plasmon is given for light polarised along c, where the crystal conducts best. That polarisation's ε₁ first rises through zero at 0.86 eV, but with an ε₂ of 16 that is too damped to count as a plasmon. The lowest zero that is sharp, or has little loss, is the plasmon at 12.88 eV.", "Up to 8 eV, the mean ε₂ of the transitions between bands has a local peak of 37 at 1.5 eV. For light polarised along c, the ε₂ of the transitions between bands is already over 1 at 0.3 eV, the lowest energy that is looked at, so no onset is given. A clear window, in which it stays under 1 just above the plasmon, is looked for only where the plasmon lies under 5 eV.", "At 633 nm, depending on the polarisation, it reflects 61% across c and 66% along c, a contrast of 5 points.", "The absorption of a small sphere of it in water has no strong, clear peak between 0.5 and 5 eV, but rises to 61 μm² per μm³ by 5 eV. The sphere's plasmon needs ε₁ near −3.5 and a small ε₂.", "From 1.44 eV to 1.87 eV, ε₁ is negative for one polarisation and positive for another, and that is the widest of several such stretches. But to count as hyperbolic it has to be larger in size than ε₂ in both, and no such range is 0.05 eV wide. Within that stretch it comes nearest at 1.61 eV, where ε is 11 + 35i across c and −13 + 41i along c."]}, "run_times": {"this_property": ["r²SCAN single point with independent-particle optics (5 atoms, 864 k-points, 432-point k-mesh for the optics, 72 bands, k·p interpolation between the k-points): 48 s on 4 vCPUs (AMD EPYC)."]}}